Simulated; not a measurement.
{"formula": "NaSr3Gd(PO4)3F", "space_group": "P-3", "property": "band gap and magnetic moments under pressure", "method": {"name": "r²SCAN, from cells of slightly less and more volume with the shape and atoms relaxed, at 0 K", "program": "dft", "known_error": "In our tests of r²SCAN on nine mostly stiff crystals without moments, the gap's dE/d ln V was on average 1.0 eV from the measured one and its dE/dP 7 meV per GPa, though a soft crystal's error per GPa can be many times that, and those tests say nothing of a magnet's slopes."}, "notes": ["The remaining notes are on the crystal's structure and ground state.", "The gap in r²SCAN is typically 20 to 30% too narrow, by our tests.", "r²SCAN can choose the wrong magnetic order, or give one to a crystal that really has none."], "caution": "The crystal's structure or ground state is in some doubt; see the notes after the results.", "structure": {"cell": {"a": 9.553, "c": 7.138}, "sites": [["Na", "2d", "1/3", "2/3", 0.0237], ["Sr", "6g", 0.022, 0.2593, 0.2397], ["Gd", "2d", "1/3", "2/3", 0.5239], ["P", "6g", 0.0308, 0.4058, 0.7413], ["O", "6g", 0.0463, 0.3032, 0.8962], ["O", "6g", 0.1058, 0.3799, 0.5608], ["O", "6g", 0.1309, 0.5889, 0.7797], ["O", "6g", 0.1494, 0.6481, 0.2828], ["F", "2c", 0, 0, 0.2893]], "relaxed_in": "r²SCAN", "starting_structure": "a calculated one from the Materials Project"}, "values": {"gap_slope_with_pressure_meV_per_GPa": 53.7, "gap_slope_with_log_volume_eV": -4.39, "least_direct_gap_slope_with_log_volume_eV": -4.51, "log_moment_slope_with_log_volume": 0.0, "hydrostatic_bulk_modulus_GPa": 81.8}, "ground_state": {"method": "r²SCAN", "program": "dft", "energy_above_hull_meV_per_atom": 0, "band_gap_eV": 4.94, "magnetic_order": "ferromagnetic", "kind_of_order_is_decided_in_this_method": false}, "notes_on_the_results": {"notes": ["With 2% less and more volume (steps of 0.02 in ln V), and the shape and atoms relaxed, in the same magnetic order, the pressure changes by +1.72 and −1.55 GPa, which is a bulk modulus of 81.8 GPa. Each 1% of volume changes a by 0.35% and c by 0.30%.", "The r²SCAN gap changes by +87 meV when squeezed and by −89 meV when stretched, so dE/d ln V is −4.39 eV and dE/dP is 53.7 meV per GPa.", "The least direct gap changes by +89 meV when squeezed and by −91 meV when stretched, so its dE/d ln V is −4.51 eV and its dE/dP is 55.1 meV per GPa.", "The integral of the spin density's size, which is 0.34 μB per atom, changes by −0.01% when squeezed and by +0.01% when stretched, so d ln m/d ln V is 0.00. The net moment doesn't change.", "The remaining notes are on the crystal's structure and ground state.", "The magnetic order is undecided, since the lowest states are too close to rank with confidence."]}, "run_times": {"this_property": ["r²SCAN relaxation in a fixed cell, 5 runs (42 atoms, 72 k-points, spin-polarised): from 29 s (1 step) to 1.8 min (5 steps) on 16 vCPUs (AMD EPYC), summing to 5.8 min.", "r²SCAN single point with band energies, 3 runs (42 atoms, 72 k-points, bands at 28 k-points, spin-polarised): 40 to 51 s each on 16 vCPUs (AMD EPYC), summing to 2.4 min.", "Together these used 2.2 vCPU-hours."]}}